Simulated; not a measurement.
{"material": "amorphous In₅₄Sn₃₂Si₁₄ oxide", "family": "amorphous oxide semiconductors", "design": {"base": "In", "second": "Si", "second_percent": 14, "third": "Sn", "third_percent": 32, "fourth": null, "fourth_percent": 0}, "nominal_atomic_percent": {"In": 19.78, "O": 63.37, "Si": 5.13, "Sn": 11.72}, "method": "One cell of this glass, which learned potentials quenched from the melt and DFT then relaxed. One cell's values scatter about the glass's. Springs kept the hot anions from pairing. So fast a quench leaves more disorder than a real glass has, and the composition may really crystallise or unmix. VASP then calculated the cells in r²SCAN+rVV10 at one k-point, without spin. A cell counts as relaxed if no force is over 0.15 eV/Å. A learned potential proposes how the ions follow a strain or a field, and directions in which it slides are pinned. That can leave one cell's modulus a fifth too high. The moduli are Voigt's averages, an upper bound. Neighbours are counted within 1.32 times the cation's usual distance to its three nearest anions, and their means are over the cations. The mean bond length averages each kind of bond's median. The formation energy is from the elements' crystals and molecules, whose runs had their own cutoff and k-meshes, with no correction. The electrons' responses are plain r²SCAN's. The spectrum is of independent electrons on a finer mesh, with the empty bands raised by HSE06's shift. Tauc's line is fitted where α is 30,000 to 200,000 per cm, and no gap is given where it ends well below the cells' lowest transitions. The index is at 633 nm, from ε∞ in a finite field, with that spectrum's dispersion.", "check_against_measurements": {"summary": "Against measurements on dense films and bulk glasses of oxides and oxynitrides, this method's mean error, and its root-mean-square error in a change, were: density 1% low and 5% (45 cases); Young's modulus 18% low and 21% (29 cases); index 1% high and 3% (34 cases); dielectric constant κ 3% low and 37% (76 cases); Tauc gap 13% low and 23% (31 cases, and 1 with no value). Over amorphous materials of all sorts, they were 1% high and 2% for 50 bond lengths, and 1% high and 13% for 53 coordination numbers. No formation energy or thermal conductivity was compared.", "properties": {"density": {"bar": "met", "least_change_taken_as_resolved": "12%"}, "Young's modulus": {"bar": "missed, with an error in a change of 21% (23% among films), against a bar of 11% and 64% for predicting no change", "least_change_taken_as_resolved": "26%"}, "refractive index": {"bar": "missed, with an error in a change of 4.1% among films, against a bar of 3.5% and 19% for predicting no change", "least_change_taken_as_resolved": "7%"}, "dielectric constant κ": {"bar": "missed, with an error in a change of 37% (45% among films), against a bar of 15% and 90% for predicting no change", "least_change_taken_as_resolved": "57%"}, "mean bond length": {"bar": "missed, with an error in a change of 2.7% among films, against a bar of 2% and 22% for predicting no change", "least_change_taken_as_resolved": "4%"}, "mean coordination number": {"bar": "missed, with an error in a change of 13% (15% among films), against a bar of 10% and 69% for predicting no change", "least_change_taken_as_resolved": "17%"}}}, "atoms_in_the_cell": {"In": 20, "O": 64, "Si": 5, "Sn": 12}, "density_g_per_cm3": 6.304, "youngs_modulus_gpa": 105.702, "mean_coordination": 5.703, "mean_bond_length_angstrom": 2.1, "formation_energy_ev_per_atom": -1.946, "bulk_modulus_gpa": 99.376, "shear_modulus_gpa": 39.956, "failures": [], "structure_from_the_learned_potential": {"cubic_cell_side_angstrom": 10.915, "positions_angstrom": {"In": [[10.354, 8.745, 1.22], [9.487, 2.087, 4.505], [7.867, 9.734, 8.11], [1.599, 6.182, 2.468], [6.479, 6.697, 7.807], [10.415, 0.927, 9.928], [4.184, 4.161, 7.897], [8.016, 0.004, 1.181], [2.525, 1.143, 9.046], [1.002, 1.262, 2.001], [9.299, 4.411, 7.67], [4.305, 0.614, 2.003], [6.534, 4.527, 5.12], [9.41, 7.101, 5.966], [2.434, 9.114, 10.496], [3.912, 9.491, 7.492], [0.563, 9.622, 7.811], [1.148, 4.683, 5.478], [2.162, 9.211, 2.857], [2.74, 0.781, 5.01]], "O": [[2.22, 4.594, 7.383], [0.511, 4.878, 1.285], [1.184, 10.533, 9.669], [0.049, 4.885, 9.515], [8.325, 8.947, 1.886], [5.14, 5.426, 3.74], [6.266, 8.352, 3.496], [0.581, 1.922, 8.265], [7.666, 9.735, 10.222], [2.145, 6.743, 5.951], [3.976, 10.456, 9.484], [2.361, 8.313, 8.368], [5.233, 5.538, 9.044], [8.413, 3.935, 3.94], [10.745, 5.801, 6.879], [3.782, 10.236, 3.765], [7.516, 1.964, 2.225], [10.515, 0.771, 5.923], [8.596, 5.77, 9.281], [7.46, 1.898, 5.112], [1.029, 2.222, 0.08], [10.416, 3.286, 6.163], [7.891, 5.441, 6.426], [8.509, 4.342, 0.964], [5.697, 8.71, 8.381], [6.044, 0.363, 3.5], [2.236, 10.812, 7.074], [4.899, 2.632, 1.4], [8.458, 1.578, 10.53], [5.625, 3.122, 6.8], [1.391, 7.992, 1.012], [8.147, 7.84, 7.436], [5.075, 5.723, 6.396], [4.6, 0.322, 6.076], [9.725, 10.524, 8.444], [10.875, 5.64, 3.865], [5.569, 2.933, 3.933], [2.579, 5.853, 9.822], [0.04, 7.426, 8.96], [6.418, 7.317, 10.598], [8.705, 8.318, 4.453], [3.226, 4.955, 1.208], [6.492, 3.07, 9.849], [10.713, 2.71, 2.945], [0.154, 8.578, 3.19], [8.48, 2.601, 8.058], [5.994, 5.151, 0.945], [3.056, 7.401, 3.265], [1.116, 0.015, 3.811], [4.141, 8.104, 0.181], [2.644, 4.809, 4.006], [10.245, 10.845, 0.945], [2.958, 2.026, 3.048], [6.74, 0.79, 8.522], [5.834, 10.683, 0.901], [7.0, 10.323, 6.158], [1.805, 2.395, 5.879], [8.061, 6.519, 2.564], [3.179, 3.055, 9.5], [9.678, 6.933, 0.283], [10.747, 8.799, 6.072], [2.502, 10.653, 1.282], [4.538, 8.368, 5.776], [9.072, 0.227, 3.561]], "Si": [[6.7, 1.807, 3.655], [7.801, 8.032, 3.135], [0.425, 1.977, 6.661], [10.099, 6.282, 9.735], [7.562, 2.033, 9.239]], "Sn": [[4.481, 6.124, 10.801], [1.683, 4.138, 10.607], [1.636, 6.444, 7.956], [4.019, 3.849, 2.848], [9.805, 4.49, 2.584], [6.275, 1.269, 6.637], [7.752, 6.225, 0.573], [10.29, 9.922, 4.495], [3.876, 6.569, 4.933], [5.708, 9.293, 10.363], [6.718, 3.272, 0.867], [5.569, 9.737, 4.742]]}}, "structure_relaxed_by_dft": {"cubic_cell_side_angstrom": 10.877, "positions_angstrom": {"In": [[10.319, 8.727, 1.195], [9.459, 2.078, 4.491], [7.853, 9.686, 8.082], [1.566, 6.182, 2.49], [6.5, 6.654, 7.8], [10.357, 0.947, 9.895], [4.181, 4.138, 7.881], [7.987, 0.01, 1.213], [2.52, 1.143, 9.018], [0.988, 1.266, 1.993], [9.288, 4.372, 7.662], [4.287, 0.611, 1.976], [6.516, 4.492, 5.112], [9.398, 7.042, 5.919], [2.423, 9.087, 10.449], [3.912, 9.467, 7.465], [0.551, 9.599, 7.776], [1.154, 4.648, 5.468], [2.166, 9.181, 2.828], [2.743, 0.789, 4.981]], "O": [[2.217, 4.57, 7.373], [0.485, 4.895, 1.285], [1.162, 10.506, 9.636], [0.009, 4.861, 9.479], [8.292, 8.905, 1.882], [5.134, 5.392, 3.706], [6.235, 8.272, 3.49], [0.575, 1.943, 8.248], [7.677, 9.704, 10.198], [2.157, 6.717, 5.924], [3.971, 10.43, 9.458], [2.366, 8.291, 8.336], [5.189, 5.55, 9.018], [8.358, 3.918, 3.917], [10.726, 5.77, 6.871], [3.785, 10.199, 3.736], [7.492, 1.971, 2.219], [10.494, 0.745, 5.902], [8.526, 5.752, 9.258], [7.441, 1.896, 5.1], [0.99, 2.243, 0.088], [10.373, 3.259, 6.137], [7.888, 5.393, 6.411], [8.487, 4.317, 0.944], [5.698, 8.677, 8.349], [6.067, 0.331, 3.469], [2.227, 10.799, 7.049], [4.896, 2.612, 1.391], [8.382, 1.603, 10.512], [5.603, 3.095, 6.78], [1.388, 7.954, 0.999], [8.156, 7.802, 7.403], [5.083, 5.695, 6.371], [4.589, 0.319, 6.052], [9.682, 10.543, 8.379], [10.808, 5.635, 3.89], [5.513, 2.886, 3.944], [2.544, 5.856, 9.793], [0.035, 7.418, 8.924], [6.398, 7.312, 10.594], [8.672, 8.295, 4.446], [3.206, 4.919, 1.195], [6.423, 3.078, 9.777], [10.686, 2.724, 2.947], [0.153, 8.531, 3.167], [8.429, 2.567, 8.012], [5.966, 5.126, 0.942], [3.068, 7.379, 3.244], [1.116, 0.009, 3.8], [4.125, 8.087, 0.195], [2.624, 4.788, 3.984], [10.205, 10.829, 0.945], [2.932, 2.02, 3.033], [6.679, 0.767, 8.509], [5.823, 10.643, 0.899], [7.002, 10.276, 6.119], [1.808, 2.399, 5.858], [8.067, 6.468, 2.565], [3.161, 3.051, 9.483], [9.631, 6.927, 0.277], [10.733, 8.746, 6.046], [2.482, 10.628, 1.258], [4.529, 8.338, 5.756], [9.05, 0.224, 3.537]], "Si": [[6.675, 1.798, 3.642], [7.78, 7.983, 3.128], [0.432, 1.959, 6.641], [10.041, 6.279, 9.69], [7.499, 2.022, 9.198]], "Sn": [[4.447, 6.114, 10.782], [1.659, 4.142, 10.578], [1.641, 6.429, 7.921], [3.999, 3.829, 2.834], [9.753, 4.495, 2.585], [6.268, 1.248, 6.615], [7.724, 6.197, 0.574], [10.262, 9.874, 4.48], [3.888, 6.547, 4.908], [5.709, 9.266, 10.325], [6.705, 3.252, 0.834], [5.565, 9.69, 4.714]]}}, "run_times": ["melt and quench on the learned potential PET-MAD-S 1.6 (with VASP's single points, to correct its pressure), 6 runs (101 atoms): 2,956 to 11,200 s each on 16 vCPUs (AMD EPYC).", "r²SCAN+rVV10 relaxation in VASP, 6 runs (101 atoms): 1,181 to 3,770 s each on 16 vCPUs (AMD EPYC, Intel Xeon).", "r²SCAN response to a field in VASP, 4 runs (101 atoms): 1,585 to 3,233 s each on 16 vCPUs (AMD EPYC, Intel Xeon).", "r²SCAN+rVV10 force constants in VASP, 4 runs (101 atoms): 871 to 1,321 s each on 16 vCPUs (AMD EPYC).", "r²SCAN+rVV10 elastic constants in VASP, 6 runs (101 atoms): 1,472 to 2,993 s each on 16 vCPUs (AMD EPYC).", "HSE06 levels in VASP, 4 runs (101 atoms): 365 to 463 s each on 16 vCPUs (AMD EPYC).", "r²SCAN optical spectrum in VASP, 4 runs (101 atoms): 1,653 to 2,296 s each on 16 vCPUs (AMD EPYC, Intel Xeon)."]}